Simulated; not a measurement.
{"formula": "ScPt7Si2", "space_group": "I4/mmm", "property": "relaxed structure and formation energy", "method": {"name": "r²SCAN", "program": "our DFT code", "known_error": "On alloys and other crystals with few anions or none in our tests, it missed measured formation enthalpies by 0.05 eV per atom and volumes by 1.5% on average. Its competing phases and elements may have used any of our builds. Put on one zero, their energies agreed within 0.13 meV per atom in nine of ten, but about one magnetic run in fifty ended in another state."}, "notes": ["A learned potential took the relaxation's first steps, and DFT finished it. No distortion of lower symmetry was looked for, except any that an order of spins or orbitals brings, so the crystal may be unstable against one.", "The values with spin–orbit coupling rest on a further run, with no atom moved. All the others leave it out. In our tests on six compounds, our DFT code and VASP differed by 0.01 eV per atom on average in the coupling's effect on the formation energy.", "The hull is built from a list of measured and predicted phases of these elements, in the same method. Most of those were relaxed by a learned potential and then loosely by DFT, which in a few left the potential's cell as it was.", "In our tests the cohesive energies of 22 transition metals missed by 0.4 eV per atom on average, and a compound carries its elements' errors in proportion.", "The states at the Fermi level are averaged over about 0.1 eV.", "A label such as Pt1 counts that element's sites, in the structure's order.", "The formation energy is relative to hcp Sc (ferromagnetic in r²SCAN, unlike the real metal; the moments lower that metal by about 40 meV per Sc atom), fcc Pt and diamond Si.", "Our list of phases has no other structure of this formula, so none was compared."], "structure": {"cell": {"a": 3.973, "c": 19.752}, "sites": [["Sc", "2a", 0, 0, 0], ["Pt", "2b", 0, 0, 0.5], ["Pt", "4d", 0, 0.5, 0.25], ["Pt", "8g", 0, 0.5, 0.1037], ["Si", "4e", 0, 0, 0.3253]], "relaxed_in": "r²SCAN", "before_relaxation": {"source": "a calculated one from the Alexandria database", "space_group": "I4/mmm", "cell": {"a": 4.004, "c": 19.883}, "sites": [["Sc", "2a", 0, 0, 0], ["Pt", "2b", 0, 0, 0.5], ["Pt", "4d", 0, 0.5, 0.25], ["Pt", "8g", 0, 0.5, 0.1037], ["Si", "4e", 0, 0, 0.325]]}}, "values": {"formation_energy_eV_per_atom": -0.941, "energy_above_hull_meV_per_atom": 2, "cohesive_energy_eV_per_atom": 6.25, "band_gap_eV": 0.0, "states_at_fermi_level_per_eV_per_atom": 0.26, "unenhanced_sommerfeld_coefficient_mJ_per_K2_per_mol_of_atoms": 0.61, "density_g_per_cm3": 15.63, "volume_Å3_per_atom": 15.59, "magnetic_order": "none", "formation_energy_with_spin_orbit_eV_per_atom": -0.902, "band_gap_with_spin_orbit_eV": 0.0, "states_at_fermi_level_with_spin_orbit_per_eV_per_atom": 0.26, "dimensions_of_bonding": 3, "is_polar": false, "nearest_neighbours_Å": {"Pt–Si": 2.43, "Sc–Pt": 2.81}, "neighbours": {"Sc": "12 Pt (4 at 2.81 and 8 at 2.85 Å) [cuboctahedron]", "Pt1": "4 Sc at 2.81 Å and 8 Pt at 2.85 Å [cuboctahedron]", "Pt2": "4 Si at 2.48 Å and 6 Pt (4 at 2.81 and 2 at 2.89 Å)", "Pt3": "2 Si at 2.43 Å (110° apart), 7 Pt (4 at 2.81, 2 at 2.85 and 1 at 2.89 Å) and 2 Sc at 2.85 Å", "Si": "8 Pt (4 at 2.43 and 4 at 2.48 Å) [cube]"}, "shortest_distances_of_other_pairs_Å": {"Sc–Sc": 3.97, "Si–Si": 3.97}, "lowest_mixture_of_other_formulas": [{"formula": "ScPt5Si", "space_group": "P4/mmm", "share_of_atoms": 0.7, "formation_energy_eV_per_atom": -1.018, "structure_is_from": "Alexandria"}, {"formula": "Pt2Si", "space_group": "I4/mmm", "share_of_atoms": 0.3, "formation_energy_eV_per_atom": -0.769, "structure_is_from": "the Materials Project"}], "energy_above_that_mixture_meV_per_atom": 2}, "notes_on_the_results": {"notes": ["The relaxed crystal is itself among the listed phases, one from Alexandria.", "No lower state came from starting with parallel spins."]}, "run_times": {"relaxation_and_ground_state": ["The learned potential PET-MAD, first guess at the structure, which DFT may not use (10 atoms): 15 s on 4 vCPUs (AMD EPYC).", "Our DFT code, r²SCAN single point, 5 runs (10 atoms): from 9 s (243 k-points, light settings) to 17 s (675 k-points) on 4 vCPUs (AMD EPYC), summing to 62 s.", "Our DFT code, r²SCAN relaxation (10 atoms, 256 k-points, 5 steps): 21 s on 4 vCPUs (AMD EPYC).", "Our DFT code, r²SCAN relaxation (10 atoms, 675 k-points, 4 steps): 11 s on 16 vCPUs (AMD EPYC).", "Our DFT code, r²SCAN single point with band energies (10 atoms, 288 k-points, bands at 157 k-points): 10 s on 16 vCPUs (AMD EPYC).", "Our DFT code, r²SCAN single point with density of states (10 atoms, 144 k-points, 1,152-point k-mesh for the density of states): 15 s on 4 vCPUs (AMD EPYC).", "Our DFT code, r²SCAN+SOC single point with density of states (10 atoms, 144 k-points, 1,152-point k-mesh for the density of states): 21 s on 16 vCPUs (AMD EPYC).", "Together these used 19 vCPU-minutes."]}}